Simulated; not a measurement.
{"fragment": "Al(CH3)", "formula": "AlCH3", "face": "Rh(100)", "about": "Part of a network of reactions for the thermal atomic layer deposition of Rh on itself. The slab was cut from the crystal at rev-vdW-DF2's lattice (a = 3.811 Å), and is 7.6 Å thick, with its lowest 60% of atoms held. In rev-vdW-DF2 its surface energy is 14% above that of the lowest face that was tried, (111). In rev-vdW-DF2's tests of this slab with Cl, CO and an adatom, a finer k-mesh than the energies' moved an energy of adsorption by up to 0.01 eV (0.6%), a wider cell (where the site was the same) by 0.007 eV (0.4%), and more held layers by 0.02 eV (1.1%), where the percentages are of those energies' mean size.", "method": "Plane-wave PAW DFT. rev-vdW-DF2 made the structures and vibrations, from starts that learned potentials proposed, and r²SCAN+rVV10, optB88-vdW and RPBE are single points on those structures. optB88-vdW is close kin to rev-vdW-DF2, so their agreement shows little, and RPBE has no dispersion, so it binds large fragments too weakly. A star marks what is adsorbed. Each fragment is alone in its cell on a clean face, where a film that grows is crowded and rough. Energies are electronic, with no zero-point energy unless they say so. The slab is Rh80, with its lowest 48 atoms held, in a cell of 1.16 nm² by 25 Å, with a dipole correction. Its k-mesh is 2×2 shifted for structures and 3×3 for energies, which are extrapolated from a Gaussian smearing of 0.2 eV. Each energy had a search for lower electronic states. rev-vdW-DF2's also tested for a magnet, and the other methods have spin only where it found one. Free molecules and solids were relaxed in rev-vdW-DF2 too, in cells and meshes of their own, and each method has one cutoff for them and the slab. Atoms count as bonded within 1.22 times the sum of their covalent radii plus 0.1 Å, and hollows of different stacking aren't told apart. Wavenumbers are with the slab held still, so by the reduced mass the stretch of a bond to one of its atoms is too low, by up to about half where that atom is much the lighter.", "search": "The learned potential PET-MAD relaxed 40 starts, which were made by docking it at random sites. It then tried 16 changes to the lowest. Another learned potential relaxed 96 more starts. DFT relaxed 2 of the proposed structures.", "known_errors": ["Against 9 binding energies of H, O and small molecules on Ru, Rh and Ir, derived from measurements, the mean absolute error was 0.33 eV (29% of the mean size) in rev-vdW-DF2, 0.49 (43%) in r²SCAN+rVV10, 0.33 (29%) in optB88-vdW and 0.29 (25%) in RPBE. In rev-vdW-DF2, all of them were too strong. RPBE's error is mostly that of NH₃ and two alkanes, which it binds too weakly or not at all. In rev-vdW-DF2, 7 differences between them of over 0.2 eV (0.61 on average) were 25% off, and 100% had the right sign. So rev-vdW-DF2 missed our pass mark (0.2 eV and 25%, with differences under 50% off and 85% right in sign). Trends between faces are barely tested. No measured case had a halogen, a precursor or a large ligand, or was on Mo or a compound.", "In all 26 whole reactions that were checked against tabulated enthalpies (of metal halides, carbonyls and RuO₄), all four methods put the way from the gaseous precursor to the film too far uphill, by a mean 1.6 to 1.9 eV a molecule (47% to 57% of the mean size). Their spread doesn't show this error, and how it's shared among the steps is unknown.", "A random 75 early fragments were searched again, about three times as hard and from another seed. In rev-vdW-DF2 that found a state over 0.1 eV lower (3% of a mean formation energy) in 6 of them, by at most 0.8 eV. The larger ones among them had had about 50 to 65 starts on PET-MAD, where later ones have 112."], "formation_energy_eV": {"reaction": "Al(solid) + CH4(g) → Al(CH3)* + 0.5 H2(g)", "rev-vdW-DF2": -1.75, "r²SCAN+rVV10": -1.86, "optB88-vdW": -1.85, "RPBE": -1.3, "range": "0.56 eV, 33% of their mean size (0.11 eV without RPBE)", "signs": "agree"}, "in_rev-vdW-DF2": {"bonded": "Al to 4 Rh", "bonds_to_the_slab_Å": {"Al1–Rh(s)": [2.56, 2.56, 2.56, 2.56]}, "own_bonds_Å": {"Al1–C2": 1.96, "C2–H3": 1.1, "C2–H4": 1.1, "C2–H5": 1.1}, "bader_charge_e": 1.25, "bader_charges_e": {"Al1": 1.91, "C2": -0.71, "H3": 0.02, "H4": 0.02, "H5": 0.02}, "work_function_eV": {"clean": 5.37, "with_it": 5.22}, "d_band_centre_of_the_bonded_atoms_when_clean_eV": -1.69, "largest_move_of_a_slab_atom_Å": 0.02, "wavenumbers_cm-1": "41 73 90 169 170 226 620 622 625 1144 1390 1391 2938 3023 3024", "poses_and_their_eV_above_it_on_the_structures_mesh": [["Al to 4 Rh", 0.0], ["Al to 4 Rh; C to 1 Rh", 0.5]], "structure_Å": "Al1 0.00 0.00 1.72; C2 0.00 0.00 3.68; H3 -0.43 -0.93 4.06; H4 -0.60 0.84 4.06; H5 1.03 0.10 4.06; Rh(s) -1.35 -1.35 0.02; Rh(s) -1.35 1.35 0.01; Rh(s) 1.35 -1.35 0.02; Rh(s) 1.35 1.35 0.01"}, "run_times": ["a search for a fragment's poses with the learned potential PET-MAD (85 atoms): 163 s on 16 vCPUs (AMD EPYC).", "relaxations with a learned potential, and not DFT (85 atoms): 17 s on one shared H100.", "rev-vdW-DF2 relaxation of a slab, 3 runs (80 to 85 atoms): 67 to 265 s each on 16 vCPUs (AMD EPYC, Intel Xeon).", "rev-vdW-DF2 single point on a slab, with a search for lower electronic states, 3 runs (80 to 85 atoms): 36 to 886 s each on 16 vCPUs (AMD EPYC, Intel Xeon).", "r²SCAN+rVV10 single point on a slab, with a search for lower electronic states, 2 runs (80 to 85 atoms): 157 to 326 s each on 16 vCPUs (AMD EPYC, Intel Xeon).", "optB88-vdW single point on a slab, with a search for lower electronic states, 2 runs (80 to 85 atoms): 129 to 190 s each on 16 vCPUs (Intel Xeon).", "RPBE single point on a slab, with a search for lower electronic states, 2 runs (80 to 85 atoms): 47 to 153 s each on 16 vCPUs (AMD EPYC, Intel Xeon).", "rev-vdW-DF2 force constants of an adsorbate by finite differences in the DFT code (85 atoms): 834 s on 16 vCPUs (AMD EPYC)."]}